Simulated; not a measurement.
{"formula": "K4PaO5", "space_group": "P-1", "property": "relaxed structure and formation energy", "method": {"name": "r²SCAN", "program": "dft", "known_error": "On compounds of Pa to Cm in our tests, with or without rVV10, it missed over 50 measured formation enthalpies by 0.07 to 0.08 eV per atom and 147 volumes by 2.2% on average. Its competing phases and elements may have used any of our builds. Put on one zero, their energies agreed within 0.13 meV per atom in nine of ten, but about one magnetic run in fifty ended in another state."}, "notes": ["A learned potential took the relaxation's first steps, and DFT finished it. No distortion of lower symmetry was looked for, except any that an order of spins or orbitals brings, so the crystal may be unstable against one.", "The values with spin–orbit coupling rest on a further run, with no atom moved and the spins started along c. All the others leave it out. With Pa to Cm we haven't tested the coupling's effect on the formation energy against measurement, and it can differ much between functionals and between programs.", "The hull is built from a list of measured and predicted phases of these elements, in the same method. Most of those were relaxed by a learned potential and then loosely by DFT, which in a few left the potential's cell as it was.", "In our tests the cohesive energies of Th to Cm missed by up to 1 eV per atom.", "A label such as K1 counts that element's sites, in the structure's order.", "The formation energy is relative to bcc K, tetragonal Pa and O₂ molecules.", "Our list of phases has no other structure of this formula, so none was compared.", "Few compounds of Pa have been made, so a missing competing phase is likelier than usual.", "Protactinium has no stable isotope, so this crystal is radioactive.", "By the formula's charges, its anions' p bands have holes, which r²SCAN tends to spread too far. A real crystal would probably trap those, on single anions or between two, and so have a wider gap.", "r²SCAN can choose the wrong magnetic order, or give one to a crystal that really has none."], "caution": "Some of these results are doubtful; see the notes after them.", "values": {"formation_energy_eV_per_atom": -2.337, "energy_above_hull_meV_per_atom": 52, "cohesive_energy_eV_per_atom": 4.73, "band_gap_eV": 0.19, "gap_is_direct": false, "least_direct_gap_eV": 0.23, "density_g_per_cm3": 4.22, "volume_Å3_per_atom": 18.39, "magnetic_order": "ferromagnetic", "kind_of_order_is_decided_in_this_method": false, "net_moment_μB_per_formula_unit": 1.0, "formation_energy_with_spin_orbit_eV_per_atom": -2.368, "band_gap_with_spin_orbit_eV": 0.17, "dimensions_of_bonding": 3, "is_polar": false, "nearest_neighbours_Å": {"Pa–O": 2.09, "K–O": 2.61}, "neighbours": {"K1": "6 O (2 at 2.61, 2 at 2.70 and 2 at 3.27 Å)", "K2": "6 O (2 at 2.66, 2 at 2.73 and 2 at 2.74 Å)", "K3": "6 O at 2.65 to 3.16 Å [KO₆ octahedron, uneven bonds, angles 66 to 101°]", "K4": "6 O at 2.66 to 3.02 Å", "K5": "6 O at 2.67 to 2.85 Å", "Pa": "6 O at 2.09 to 2.33 Å [PaO₆ octahedron, uneven bonds, angles 75 to 96°]", "O1 and O4": "1 Pa at 2.12 to 2.15 Å and 5 K (4 at 2.61 to 2.79 and 1 at 3.16 to 3.27 Å)", "O2 and O3": "1 Pa at 2.09 Å and 5 K at 2.69 to 3.02 Å", "O5": "2 Pa at 2.28 and 2.33 Å (105° apart) and 4 K at 2.66 to 3.10 Å"}, "shortest_distances_of_other_pairs_Å": {"K–K": 3.55, "Pa–Pa": 3.66, "K–Pa": 3.7}, "lowest_mixture_of_other_formulas": [{"formula": "K3PaO4", "space_group": "P2/c", "share_of_atoms": 0.8, "formation_energy_eV_per_atom": -2.691, "structure_is_by_analogy": true}, {"formula": "K2O2", "space_group": "Cmce", "share_of_atoms": 0.2, "formation_energy_eV_per_atom": -1.18, "structure_is_from": "the Materials Project"}], "energy_above_that_mixture_meV_per_atom": 52}, "structure": {"cell": {"a": 6.543, "b": 6.469, "c": 9.821, "alpha": 108.97, "beta": 101.23, "gamma": 102.45}, "sites": [["K", "1a", 0, 0, 0], ["K", "1f", 0.5, 0, 0.5], ["K", "2i", -0.0019, 0.3882, 0.8006], ["K", "2i", 0.0193, 0.7994, 0.5954], ["K", "2i", 0.4997, 0.8001, 0.0955], ["Pa", "2i", 0.4944, 0.4036, 0.3019], ["O", "2i", 0.2853, 0.4057, 0.105], ["O", "2i", 0.2854, 0.0837, 0.2641], ["O", "2i", 0.2942, 0.2768, 0.6571], ["O", "2i", 0.296, 0.7467, 0.8102], ["O", "2i", 0.315, 0.5692, 0.4634]], "relaxed_in": "r²SCAN", "before_relaxation": {"source": "a guess, made by putting other elements into another crystal's structure, and relaxing or resizing it with learned potentials", "space_group": "P-1", "cell": {"a": 6.508, "b": 6.515, "c": 9.788, "alpha": 108.9, "beta": 101.48, "gamma": 102.24}, "sites": [["K", "1a", 0, 0, 0], ["K", "1f", 0.5, 0, 0.5], ["K", "2i", 0.0002, 0.3856, 0.7997], ["K", "2i", 0.0189, 0.8039, 0.5947], ["K", "2i", 0.4968, 0.8011, 0.0967], ["Pa", "2i", 0.4914, 0.404, 0.3002], ["O", "2i", 0.2836, 0.4066, 0.1029], ["O", "2i", 0.2863, 0.0835, 0.2632], ["O", "2i", 0.2981, 0.2759, 0.6578], ["O", "2i", 0.2993, 0.7484, 0.808], ["O", "2i", 0.3119, 0.57, 0.4599]]}}, "notes_on_the_results": {"notes": ["Through its 6 O, Pa shares an edge with 1 Pa. That count leaves out K.", "The relaxed crystal is itself among the listed phases, one built by analogy with a form of K₄UO₅.", "The magnetic order is undecided, since the lowest states are too close to rank with confidence.", "The band gap is indirect, from the zone-boundary point k = (0, 0.5, 0) to the zone-boundary point k = (0.5, −0.5, 0). Both edges of the gap belong to the minority spin. The least direct gap within one spin lies at a point near k = (0.14, −0.44, 0.14). Here k is in the reciprocal axes of the conventional cell.", "Spin–orbit coupling changes the gap by at most a third, and on average narrows the direct gaps by under a third of the least one, so the bands are taken not to be inverted by it."]}, "run_times": {"relaxation_and_ground_state": ["The learned potential PET-MAD, first guess at the structure, which DFT may not use (20 atoms): 14 s on 4 vCPUs (AMD EPYC).", "r²SCAN single point, 52 runs (spin-polarised): from 13 s (20 atoms, 36 k-points) to 66 s (20 atoms, 120 k-points) on 16 vCPUs, summing to 28 min.", "r²SCAN single point (20 atoms, 40 k-points, light settings): 24 s on 4 vCPUs (Intel Xeon).", "r²SCAN relaxation (20 atoms, 60 k-points, spin-polarised, 6 steps): 64 s on 16 vCPUs (Intel Xeon).", "r²SCAN single point with band energies, 3 runs (20 atoms, spin-polarised): from 13 s (40 k-points, bands at 18 k-points) to 1.7 min (120 k-points, bands at 203 k-points) on 16 vCPUs (Intel Xeon), summing to 2.6 min.", "r²SCAN+SOC single point with band energies, 2 runs (20 atoms, 40 k-points): 54 s (bands at 18 k-points) and 54 s (with a search for the band edges over many further k-points) on 16 vCPUs (Intel Xeon).", "Together these used 9.1 vCPU-hours."]}}